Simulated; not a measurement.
{"formula": "CuSe2", "space_group": "C2/m", "property": "Bader charges", "method": {"name": "r²SCAN, with Bader's analysis of the density", "program": "our DFT code", "known_error": "In our tests on over 100 crystals, our DFT code's and VASP's mean charges of an element differed by 0.01 e in the median, and by about 0.3 e at most, in perchlorates, where our DFT code's match a calculation with all the electrons."}, "notes": ["A Bader charge is not an oxidation state: in a salt it's usually smaller, and in an alloy it also counts how the atoms share the space.", "Our own script averages the atoms' charges, and gives any maximum of the density on a bond between two like atoms of a non-metal or metalloid to those atoms.", "Electrons between the atoms, as in an electride, count as an atom's unless the density has a maximum there."], "caution": "The crystal's structure or ground state is in some doubt; see the notes after the results.", "values": {"mean_charges_e": {"Cu": 0.52, "Se": -0.26}, "mean_basin_volumes_Å3": {"Cu": 12.7, "Se": 24.4}}, "structure": {"cell": {"a": 20.544, "b": 3.677, "c": 4.907, "beta": 94.4}, "sites": [["Cu", "2a", 0, 0, 0], ["Cu", "4i", 0.3482, 0, 0.4651], ["Se", "4i", 0.1291, 0, 0.8497], ["Se", "4i", 0.1949, 0, 0.263], ["Se", "4i", 0.4666, 0, 0.6837]], "relaxed_in": "r²SCAN", "starting_structure": "a calculated one from the Alexandria database"}, "ground_state": {"method": "r²SCAN", "program": "our DFT code", "energy_above_hull_meV_per_atom": 19, "magnetic_order": "none"}, "notes_on_the_results": {"notes": ["The remaining notes are on the crystal's structure and ground state.", "Another structure of this formula, a measured one (COD 4105298) in space group Pnnm, lies 16 meV per atom below the crystal."]}, "run_times": {"this_property": ["Our DFT code, r²SCAN single point with Bader charges (9 atoms, 512 k-points): 31 s on 16 vCPUs (Intel Xeon)."]}}